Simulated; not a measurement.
{"formula": "Na2FeIO6", "space_group": "P2_1/c", "property": "relaxed structure and formation energy", "method": {"name": "r²SCAN", "program": "dft", "known_error": "On oxides and halides in our tests, it missed measured formation enthalpies by 0.07 eV per atom and volumes by 1% on average. Its competing phases and elements may have used any of our builds. Put on one zero, their energies agreed within 0.13 meV per atom in nine of ten, but about one magnetic run in fifty ended in another state."}, "notes": ["A learned potential took the relaxation's first steps, and DFT finished it. No distortion of lower symmetry was looked for, except any that an order of spins or orbitals brings, so the crystal may be unstable against one.", "The values with spin–orbit coupling rest on a further run, with no atom moved and the spins started along c. All the others leave it out.", "The hull is built from a list of measured and predicted phases of these elements, in the same method. Most of those were relaxed by a learned potential and then loosely by DFT, which in a few left the potential's cell as it was.", "In our tests the cohesive energies of 22 transition metals missed by 0.4 eV per atom on average, and a compound carries its elements' errors in proportion.", "A label such as O1 counts that element's sites, in the structure's order.", "Our list of phases has no other structure of this formula, so none was compared.", "r²SCAN can choose the wrong magnetic order, or give one to a crystal that really has none."], "caution": "Some of these results are doubtful; see the notes after them.", "structure": {"cell": {"a": 5.341, "b": 5.39, "c": 9.271, "beta": 125.14}, "sites": [["Na", "4e", 0.2428, 0.035, 0.7497], ["Fe", "2a", 0, 0, 0], ["I", "2d", 0.5, 0, 0.5], ["O", "4e", 0.1786, 0.2021, 0.4612], ["O", "4e", 0.2624, 0.7173, 0.4607], ["O", "4e", 0.3336, 0.016, 0.2578]], "relaxed_in": "r²SCAN", "before_relaxation": {"source": "a calculated one from the Alexandria database", "space_group": "P2_1/c", "cell": {"a": 5.417, "b": 5.458, "c": 9.405, "beta": 125.12}, "sites": [["Na", "4e", 0.2426, 0.0342, 0.7494], ["Fe", "2a", 0, 0, 0], ["I", "2d", 0.5, 0, 0.5], ["O", "4e", 0.1779, 0.2016, 0.4602], ["O", "4e", 0.2621, 0.7174, 0.4592], ["O", "4e", 0.3377, 0.0181, 0.259]]}}, "values": {"formation_energy_eV_per_atom": -1.217, "energy_above_hull_meV_per_atom": 12, "cohesive_energy_eV_per_atom": 3.73, "band_gap_eV": 1.48, "gap_is_direct": false, "least_direct_gap_eV": 1.74, "density_g_per_cm3": 4.94, "volume_Å3_per_atom": 10.91, "magnetic_order": "antiferromagnetic", "kind_of_order_is_decided_in_this_method": true, "net_moment_μB_per_formula_unit": 0.0, "formation_energy_with_spin_orbit_eV_per_atom": -1.207, "band_gap_with_spin_orbit_eV": 1.48, "dimensions_of_bonding": 3, "is_polar": false, "nearest_neighbours_Å": {"I–O": 1.88, "Fe–O": 2.0, "Na–O": 2.32}, "neighbours": {"Na": "10 O (8 at 2.32 to 2.65 and 2 at 3.00 to 3.05 Å) [2 more O at 3.23 Å]", "Fe": "6 O (4 at 2.00 and 2 at 2.01 Å) [FeO₆ octahedron]", "I": "6 O at 1.88 Å [IO₆ octahedron]", "O1": "1 I at 1.88 Å, 1 Fe at 2.00 Å (I–O–Fe 155°) and 3 Na (1 at 2.34, 1 at 2.60 and 1 at 2.65 Å)", "O2": "1 I at 1.88 Å, 1 Fe at 2.01 Å (I–O–Fe 154°) and 3 Na (1 at 2.33, 1 at 2.61 and 1 at 2.64 Å)", "O3": "1 I at 1.88 Å, 1 Fe at 2.00 Å (I–O–Fe 155°) and 4 Na (2 at 2.32 to 2.46 and 2 at 3.00 to 3.05 Å)"}, "shortest_distances_of_other_pairs_Å": {"Na–Fe": 3.14, "Na–I": 3.14, "Na–Na": 3.74}, "lowest_mixture_of_other_formulas": [{"formula": "NaFeO3", "space_group": "R-3", "share_of_atoms": 0.5, "formation_energy_eV_per_atom": -1.5, "structure_is_from": "the Materials Project"}, {"formula": "NaIO3", "space_group": "Pnma", "share_of_atoms": 0.5, "formation_energy_eV_per_atom": -0.956, "structure_is_from": "the Materials Project"}], "energy_above_that_mixture_meV_per_atom": 12}, "notes_on_the_results": {"notes": ["Through its 10 O, Na shares faces with 2 Na, 2 Fe and 2 I, edges with 4 Na, 2 Fe and 2 I, and corners with 8 Na. Through its 6 O, Fe shares faces with 4 Na, edges with 4 Na, and corners with 6 I. Through its 6 O, I shares faces with 4 Na, edges with 4 Na, and corners with 6 Fe.", "The formation energy is relative to bcc Na, ferromagnetic bcc Fe, solid I₂ and O₂ molecules.", "The relaxed crystal is itself among the listed phases, one from Alexandria.", "The band gap is indirect, from Γ to the zone-boundary point k = (0.5, 0.5, 0). The least direct gap lies at the zone-boundary point k = (0.5, 0.5, 0). Here k is in the reciprocal axes of the conventional cell.", "Without a U, the gap in r²SCAN of a compound with moments on an open d shell can be several times too narrow."]}, "run_times": {"relaxation_and_ground_state": ["The learned potential PET-OMat, first guess at the structure, which DFT may not use (20 atoms): 8 s on 4 vCPUs (AMD EPYC).", "r²SCAN single point, 7 runs (20 atoms): from 8 s (36 k-points, light settings) to 17 s (36 k-points, spin-polarised) on 4 vCPUs, summing to 79 s.", "r²SCAN single point, 9 runs (spin-polarised): from 6 s (40 atoms, 18 k-points, light settings) to 26 s (20 atoms, 200 k-points) on 16 vCPUs, summing to 2.3 min.", "r²SCAN relaxation, 2 runs (20 atoms, 36 k-points, spin-polarised, 5 steps): 10 to 17 s each on 16 vCPUs (Intel Xeon).", "r²SCAN single point with band energies, 3 runs (20 atoms, spin-polarised): from 16 s (36 k-points, bands at 13 k-points) to 45 s (200 k-points, bands at 44 k-points) on 16 vCPUs (Intel Xeon), summing to 1.7 min.", "r²SCAN+SOC single point with band energies (20 atoms, 36 k-points, bands at 13 k-points): 11 s on 16 vCPUs (AMD EPYC).", "Together these used 80 vCPU-minutes."]}}